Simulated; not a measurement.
{"formula": "Sr2YPd9", "space_group": "R-3m", "property": "electric field gradients and quadrupole couplings", "method": {"name": "r²SCAN", "program": "our DFT code", "known_error": "In our tests on 74 crystals, 83 quadrupole couplings of various elements lay typically 10% from the measured ones, and within 25% four times in five, though small ones can be far off."}, "notes": ["The gradients are for atoms at rest. Vzz is the tensor's principal value of largest size. A coupling is the size of eQVzz/h, for the isotope's tabulated quadrupole moment Q (Stone, IAEA, INDC(NDS)-0833, 2021). A site's number counts its element's sites in the structure's order."], "caution": "Some of these results are doubtful; see the notes after them.", "structure": {"cell": {"a": 5.36, "c": 27.333}, "sites": [["Sr", "6c", 0, 0, 0.1402], ["Y", "3a", 0, 0, 0], ["Pd", "3b", 0, 0, 0.5], ["Pd", "6c", 0, 0, 0.3328], ["Pd", "18h", 0.1668, 0.8332, 0.4153]], "relaxed_in": "r²SCAN", "starting_structure": "a guess, made by putting other elements into a known structure and scaling its cell"}, "values": {"sites": {"Sr": {"Vzz_1e21_V_per_m2": 0.04}, "Y": {"Vzz_1e21_V_per_m2": 9.06, "asymmetry": 0.0}, "Pd1": {"Vzz_1e21_V_per_m2": -11.7, "asymmetry": 0.0, "Vzz_axis": "along c", "isotope": "105Pd", "quadrupole_coupling_size_MHz": 186, "highest_NQR_line_MHz": 55.9}, "Pd2": {"Vzz_1e21_V_per_m2": -4.91, "asymmetry": 0.0, "Vzz_axis": "along c", "isotope": "105Pd", "quadrupole_coupling_size_MHz": 78.3, "highest_NQR_line_MHz": 23.5}, "Pd3": {"Vzz_1e21_V_per_m2": -7.75, "asymmetry": 0.88, "Vzz_axis": "at 35° to its shortest bond (to Pd)", "isotope": "105Pd", "quadrupole_coupling_size_MHz": 124, "highest_NQR_line_MHz": 33.3}}}, "ground_state": {"method": "r²SCAN", "program": "our DFT code", "energy_above_hull_meV_per_atom": 71, "magnetic_order": "none"}, "notes_on_the_results": {"notes": ["By Löwdin's projections, Pd1's d orbitals hold 9.38 electrons, and dxy + dx²−y² − (dxz + dyz)/2 − dz² is +0.09, with z along the axis of Vzz; Pd2's d orbitals hold 9.40 electrons, and dxy + dx²−y² − (dxz + dyz)/2 − dz² is +0.08, with z along the axis of Vzz; Pd3's d orbitals hold 9.35 electrons, and dxy + dx²−y² − (dxz + dyz)/2 − dz² is +0.09, with z along the axis of Vzz. These counts move charge from anions to cations, so they compare only between sites with like neighbours, and to about 0.03 electron. A positive imbalance makes Vzz more positive, but uneven p orbitals, which aren't counted, often outweigh it.", "The gradient at Pd1, Pd2 and Pd3 is what is left of large parts that cancel. In our repeats of gradients over 0.3 × 10²¹ V/m² that passed our other checks, our DFT code's and VASP's sizes differed by over a quarter at 3 of 36 sites of Pd and 12 of 55 of Pt.", "At Sr and Y, a coarser mesh of k-points may change the gradient by up to a quarter, or by 0.04 × 10²¹ V/m² where it is small.", "At Sr the asymmetry comes out as 0.00, and 87Sr's coupling and highest NQR line as 0.262 and 0.044 MHz. Only Vzz is given as a value, and it shows only that the gradient is near zero, since in a metal so small a one may be mostly the k-mesh's noise.", "Where the asymmetry is near 1, Vzz's sign and axis say little."]}, "run_times": {"this_property": ["Our DFT code, r²SCAN single point with electric field gradients (12 atoms, 864 k-points): 9 s on 16 vCPUs (AMD EPYC).", "Our DFT code, r²SCAN single point with electric field gradients (12 atoms, 500 k-points): 48 s on 4 vCPUs (Intel Xeon).", "Our DFT code, r²SCAN single point (12 atoms, 500 k-points): 66 s on 4 vCPUs (Intel Xeon).", "Together these used 10 vCPU-minutes."]}}